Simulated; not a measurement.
{"series": "recombinative desorption, as the face changes (reaction: Cl* + H* → HCl(g); crystal: GaAs; cover of the other sites: none)", "what_changes": "the face", "about": "These values are gathered from the members' own records, and the series may have further members that aren't given here. A pair of members is compared in the methods that have both. The methods disagree on it if two put it in opposite orders, each by more than any stated margin, and it's otherwise too close to tell if one is within that margin. Signs are counted likewise. A percentage is null where the mean size is within the margin. Agreement between methods doesn't show that they're right.", "quantities": [{"quantity": "the barrier from the lowest earlier minimum on the surface to the saddle, in eV", "methods_and_checks": ["Plane-wave PAW DFT on slabs in the DFT code, with no zero-point terms. A learned potential proposed the structures, r²SCAN+rVV10 converged them, and any other method is a single point on those. This sort of step missed our check against measurements. Against 6 measured barriers to the desorption of H₂ from Si, Ge and diamond, and of HCl and HBr from Ge, with zero-point terms added and the lowest of our mechanisms for each, r²SCAN+rVV10 was off by 0.33 eV on average (15% of their mean size), and too high in 4. On the same structures the error was 0.34 eV (15%) in HSE06-D3(BJ), 0.43 eV (19%) in rev-vdW-DF2, 0.49 eV (21%) in RPBE. Of 8 differences over 0.3 eV between those cases, r²SCAN+rVV10 had the right sign in 8, and was off by 0.63 eV (39%) on average. Most of the references rest on desorption peaks with an assumed prefactor, and are uncertain by about 15%. The largest misses, on diamond, are each for one mechanism. RPBE has no dispersion term, so can put a state that dispersion binds, as it does a large adsorbed molecule, far too high. The methods' agreement is therefore also counted without it."], "members": [{"member": "(001)-c(4×4)α, at the two atoms of one dimer (Ga–Cl and As–H)", "r²SCAN+rVV10": 1.08, "HSE06-D3(BJ)": 1.14, "rev-vdW-DF2": 0.96, "RPBE": 1.03}, {"member": "(110), at two bonded surface atoms (Ga–Cl and As–H)", "r²SCAN+rVV10": 1.36, "HSE06-D3(BJ)": 1.42, "rev-vdW-DF2": 1.27, "RPBE": 1.27, "ωB97M-V": 1.63}, {"member": "(111)A-2×2, at two bonded surface atoms (Ga–Cl and As–H)", "r²SCAN+rVV10": 1.12, "HSE06-D3(BJ)": 1.18, "rev-vdW-DF2": 0.95, "RPBE": 1.02, "ωB97M-V": 1.37}], "agreement": {"margin": 0.03, "all methods but RPBE": {"on_each_member's_sign": {"agree": 3, "disagree": 0}, "on_each_pair's_order": {"agree": 2, "disagree": 0, "too_close_to_tell": 1}}, "all methods": {"on_each_member's_sign": {"agree": 3, "disagree": 0}, "on_each_pair's_order": {"agree": 2, "disagree": 0, "too_close_to_tell": 1}}, "HSE06-D3(BJ) against r²SCAN+rVV10": {"on_each_member's_sign": {"agree": 3, "disagree": 0}, "on_each_pair's_order": {"agree": 3, "disagree": 0}, "mean_difference": 0.06, "mean_absolute_difference_as_percent_of_the_mean_size": 5.1, "mean_absolute_difference_in_changes_between_members_as_percent_of_their_mean_size": 0.0}, "rev-vdW-DF2 against r²SCAN+rVV10": {"on_each_member's_sign": {"agree": 3, "disagree": 0}, "on_each_pair's_order": {"agree": 2, "disagree": 0, "too_close_to_tell": 1}, "mean_difference": -0.127, "mean_absolute_difference_as_percent_of_the_mean_size": 10.7, "mean_absolute_difference_in_changes_between_members_as_percent_of_their_mean_size": 28.6}, "ωB97M-V against r²SCAN+rVV10": {"on_each_member's_sign": {"agree": 2, "disagree": 0}, "on_each_pair's_order": {"agree": 1, "disagree": 0}, "mean_difference": 0.26, "mean_absolute_difference_as_percent_of_the_mean_size": 21.0, "mean_absolute_difference_in_changes_between_members_as_percent_of_their_mean_size": 8.3}, "RPBE against r²SCAN+rVV10": {"on_each_member's_sign": {"agree": 3, "disagree": 0}, "on_each_pair's_order": {"agree": 2, "disagree": 0, "too_close_to_tell": 1}, "mean_difference": -0.08, "mean_absolute_difference_as_percent_of_the_mean_size": 6.7, "mean_absolute_difference_in_changes_between_members_as_percent_of_their_mean_size": 17.9}}}, {"quantity": "the largest rise on the whole way from the reactants to the products, any desorption included, in eV", "methods_and_checks": ["Plane-wave PAW DFT on slabs in the DFT code, with no zero-point terms. A learned potential proposed the structures, r²SCAN+rVV10 converged them, and any other method is a single point on those. This sort of step missed our check against measurements. Against 6 measured barriers to the desorption of H₂ from Si, Ge and diamond, and of HCl and HBr from Ge, with zero-point terms added and the lowest of our mechanisms for each, r²SCAN+rVV10 was off by 0.33 eV on average (15% of their mean size), and too high in 4. On the same structures the error was 0.34 eV (15%) in HSE06-D3(BJ), 0.43 eV (19%) in rev-vdW-DF2, 0.49 eV (21%) in RPBE. Of 8 differences over 0.3 eV between those cases, r²SCAN+rVV10 had the right sign in 8, and was off by 0.63 eV (39%) on average. Most of the references rest on desorption peaks with an assumed prefactor, and are uncertain by about 15%. The largest misses, on diamond, are each for one mechanism. RPBE has no dispersion term, so can put a state that dispersion binds, as it does a large adsorbed molecule, far too high. The methods' agreement is therefore also counted without it."], "members": [{"member": "(001)-c(4×4)α, at the two atoms of one dimer (Ga–Cl and As–H)", "r²SCAN+rVV10": 1.12, "HSE06-D3(BJ)": 1.15, "rev-vdW-DF2": 0.96, "RPBE": 1.03}, {"member": "(110), at two bonded surface atoms (Ga–Cl and As–H)", "r²SCAN+rVV10": 1.36, "HSE06-D3(BJ)": 1.42, "rev-vdW-DF2": 1.27, "RPBE": 1.27, "ωB97M-V": 1.63}, {"member": "(111)A-2×2, at two bonded surface atoms (Ga–Cl and As–H)", "r²SCAN+rVV10": 1.12, "HSE06-D3(BJ)": 1.18, "rev-vdW-DF2": 0.95, "RPBE": 1.02, "ωB97M-V": 1.37}], "agreement": {"margin": 0.03, "all methods but RPBE": {"on_each_member's_sign": {"agree": 3, "disagree": 0}, "on_each_pair's_order": {"agree": 2, "disagree": 0, "too_close_to_tell": 1}}, "all methods": {"on_each_member's_sign": {"agree": 3, "disagree": 0}, "on_each_pair's_order": {"agree": 2, "disagree": 0, "too_close_to_tell": 1}}, "HSE06-D3(BJ) against r²SCAN+rVV10": {"on_each_member's_sign": {"agree": 3, "disagree": 0}, "on_each_pair's_order": {"agree": 2, "disagree": 0, "too_close_to_tell": 1}, "mean_difference": 0.05, "mean_absolute_difference_as_percent_of_the_mean_size": 4.2, "mean_absolute_difference_in_changes_between_members_as_percent_of_their_mean_size": 12.5}, "rev-vdW-DF2 against r²SCAN+rVV10": {"on_each_member's_sign": {"agree": 3, "disagree": 0}, "on_each_pair's_order": {"agree": 2, "disagree": 0, "too_close_to_tell": 1}, "mean_difference": -0.14, "mean_absolute_difference_as_percent_of_the_mean_size": 11.7, "mean_absolute_difference_in_changes_between_members_as_percent_of_their_mean_size": 33.3}, "ωB97M-V against r²SCAN+rVV10": {"on_each_member's_sign": {"agree": 2, "disagree": 0}, "on_each_pair's_order": {"agree": 1, "disagree": 0}, "mean_difference": 0.26, "mean_absolute_difference_as_percent_of_the_mean_size": 21.0, "mean_absolute_difference_in_changes_between_members_as_percent_of_their_mean_size": 8.3}, "RPBE against r²SCAN+rVV10": {"on_each_member's_sign": {"agree": 3, "disagree": 0}, "on_each_pair's_order": {"agree": 2, "disagree": 0, "too_close_to_tell": 1}, "mean_difference": -0.0933, "mean_absolute_difference_as_percent_of_the_mean_size": 7.8, "mean_absolute_difference_in_changes_between_members_as_percent_of_their_mean_size": 4.2}}}, {"quantity": "the reaction energy, in eV", "methods_and_checks": ["Plane-wave PAW DFT on slabs in the DFT code, with no zero-point terms. A learned potential proposed the structures, r²SCAN+rVV10 converged them, and any other method is a single point on those. This sort of step missed our check against measurements. Against 6 measured barriers to the desorption of H₂ from Si, Ge and diamond, and of HCl and HBr from Ge, with zero-point terms added and the lowest of our mechanisms for each, r²SCAN+rVV10 was off by 0.33 eV on average (15% of their mean size), and too high in 4. On the same structures the error was 0.34 eV (15%) in HSE06-D3(BJ), 0.43 eV (19%) in rev-vdW-DF2, 0.49 eV (21%) in RPBE. Of 8 differences over 0.3 eV between those cases, r²SCAN+rVV10 had the right sign in 8, and was off by 0.63 eV (39%) on average. Most of the references rest on desorption peaks with an assumed prefactor, and are uncertain by about 15%. The largest misses, on diamond, are each for one mechanism. RPBE has no dispersion term, so can put a state that dispersion binds, as it does a large adsorbed molecule, far too high. The methods' agreement is therefore also counted without it."], "members": [{"member": "(001)-c(4×4)α, at the two atoms of one dimer (Ga–Cl and As–H)", "r²SCAN+rVV10": 1.12, "HSE06-D3(BJ)": 1.15, "rev-vdW-DF2": 0.9, "RPBE": 0.62}, {"member": "(110), at two bonded surface atoms (Ga–Cl and As–H)", "r²SCAN+rVV10": 1.31, "HSE06-D3(BJ)": 1.35, "rev-vdW-DF2": 1.12, "RPBE": 0.72, "ωB97M-V": 1.32}, {"member": "(111)A-2×2, at two bonded surface atoms (Ga–Cl and As–H)", "r²SCAN+rVV10": 1.11, "HSE06-D3(BJ)": 1.12, "rev-vdW-DF2": 0.85, "RPBE": 0.57, "ωB97M-V": 1.09}], "agreement": {"margin": 0.03, "all methods but RPBE": {"on_each_member's_sign": {"agree": 3, "disagree": 0}, "on_each_pair's_order": {"agree": 2, "disagree": 0, "too_close_to_tell": 1}}, "all methods": {"on_each_member's_sign": {"agree": 3, "disagree": 0}, "on_each_pair's_order": {"agree": 2, "disagree": 0, "too_close_to_tell": 1}}, "HSE06-D3(BJ) against r²SCAN+rVV10": {"on_each_member's_sign": {"agree": 3, "disagree": 0}, "on_each_pair's_order": {"agree": 2, "disagree": 0, "too_close_to_tell": 1}, "mean_difference": 0.0267, "mean_absolute_difference_as_percent_of_the_mean_size": 2.3, "mean_absolute_difference_in_changes_between_members_as_percent_of_their_mean_size": 15.0}, "rev-vdW-DF2 against r²SCAN+rVV10": {"on_each_member's_sign": {"agree": 3, "disagree": 0}, "on_each_pair's_order": {"agree": 2, "disagree": 0, "too_close_to_tell": 1}, "mean_difference": -0.223, "mean_absolute_difference_as_percent_of_the_mean_size": 18.9, "mean_absolute_difference_in_changes_between_members_as_percent_of_their_mean_size": 35.0}, "ωB97M-V against r²SCAN+rVV10": {"on_each_member's_sign": {"agree": 2, "disagree": 0}, "on_each_pair's_order": {"agree": 1, "disagree": 0}, "mean_difference": -0.005, "mean_absolute_difference_as_percent_of_the_mean_size": 1.2, "mean_absolute_difference_in_changes_between_members_as_percent_of_their_mean_size": 15.0}, "RPBE against r²SCAN+rVV10": {"on_each_member's_sign": {"agree": 3, "disagree": 0}, "on_each_pair's_order": {"agree": 2, "disagree": 0, "too_close_to_tell": 1}, "mean_difference": -0.543, "mean_absolute_difference_as_percent_of_the_mean_size": 46.0, "mean_absolute_difference_in_changes_between_members_as_percent_of_their_mean_size": 45.0}}}]}